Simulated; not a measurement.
{"formula": "BaPtCl6", "space_group": "C2/c", "property": "point defect", "of": {"defect": "interstitial Ba"}, "method": {"name": "HSE06 supercell at one k-point, with the atoms held where r²SCAN+rVV10 left them after a search in PBEsol, and corrected for its size", "program": "VASP 6.6.1, with our DFT code for the band gap and the permittivities, and pydefect 0.10.1 for the correction"}, "notes": ["Charges from +2 to −2 were calculated, in a supercell of 48 atoms whose images lie 9.6 Å apart. There, at one mean-value k-point, away from Γ, VASP relaxed twelve defect structures with PBEsol, and then, with r²SCAN+rVV10, the best at each charge that the defect held. A relaxation stops, often at its first step in the second functional, once it is predicted to gain under 4 meV more in the first or 8 meV in the second, and that gain is counted. One that runs out of steps may have up to 50 meV left. The size correction (after Kumagai and Oba) uses a static permittivity of 5.9 to 6.4 by axis.", "Only its likeliest places were calculated, so a lower one may have been missed. Only the nearest neighbours are listed, so longer bonds may be left out.", "In such a compound of Pt, HSE06's gap may be too wide as well as too narrow, and the levels' depths err with it.", "The remaining notes are on the crystal's structure and ground state.", "In our tests on compounds of Rh, Ir, Pd, Pt or Au with oxygen or a halogen, the gap in r²SCAN+rVV10 was typically 30 to 50% narrower than HSE06's, which may itself be too wide."], "caution": "Some of these results are doubtful; see the notes after them.", "structure": {"cell": {"a": 9.588, "b": 8.689, "c": 10.304, "beta": 91.22}, "sites": [["Ba", "4e", 0, 0.5278, 0.25], ["Pt", "4c", 0.25, 0.25, 0], ["Cl", "8f", 0.0179, 0.1943, 0.9463], ["Cl", "8f", 0.1977, 0.4883, 0.5032], ["Cl", "8f", 0.2023, 0.2273, 0.2206]], "relaxed_in": "r²SCAN+rVV10", "starting_structure": "a guess, made by putting other elements into another crystal's structure, and relaxing or resizing it with learned potentials"}, "values": {"host_band_gap_eV": 3.1, "stable_charges": [2, 1, 0], "further_charges_may_be_stable": true, "transition_levels": [{"charges": "+2/+1", "above_valence_band_eV": 1.97, "below_conduction_band_eV": 1.13}, {"charges": "+1/0", "above_valence_band_eV": null, "below_conduction_band_eV": null}]}, "ground_state": {"method": "r²SCAN+rVV10", "program": "our DFT code", "energy_above_hull_meV_per_atom": 0, "magnetic_order": "none"}, "notes_on_the_results": {"notes": ["VASP then ran HSE06 on two of the defect's structures and on the perfect cell, with the atoms held. Those are the states that were stable in r²SCAN or might become so, and the hybrid hasn't tested any other charge. The valence-band top is the perfect cell's highest level, moved by r²SCAN's step from its k-point to the true top, and the gap of 3.1 eV is HSE06's by our DFT code. These values leave out spin–orbit coupling, which narrows the ground state's gap by 0.04 eV.", "As the Fermi level rises through the gap, the defect's charge goes from +2 to +1, then 0. (+2/+1) lies 1.97 eV above the valence-band top and 1.13 eV below the conduction-band bottom. (+1/0) isn't settled: at a charge of 0, a further electron may well be held like the one before it, but this method can't show by how much. It isn't known whether the defect can turn negative.", "Counting from the valence-band top, the study from r²SCAN+rVV10's energies, in the same gap, has (+2/+1) at 1.49 eV; (+1/0) not settled. That study's energy at a charge of +1 isn't plain r²SCAN's, whose self-interaction tends to spread a carrier. The trapped electron's energy is taken from its orbital, as calculated in the same structure without that carrier.", "At a charge of +2, it has 10 Cl at 3.08 to 3.75 Å. At a charge of +1, with one unpaired electron and 61% of the atoms' spin on one Pt, it has 10 Cl at 3.01 to 3.66 Å.", "With self-interaction taken out, the study in r²SCAN traps an electron 1.61 eV from the conduction-band bottom, at a charge of +1. Methods can differ by half an eV or more on such a carrier, even on one structure.", "At a charge of +2, 0 and −2 at least one starting structure didn't settle, or rearranged the whole cell, and is left out.", "The remaining notes are on the crystal's structure and ground state.", "An estimate puts this formula's other structure higher. It rests on a stored DFT result in our DFT code's r²SCAN+D3, shifted by a fit to the scale of our DFT code's r²SCAN+rVV10. Only the shift depends on a structure that a learned potential relaxed."], "on_the_method": {"known_error": "This sort of defect wasn't checked systematically, but donors' levels deeper than 0.1 eV were 0.3 eV from measured ones on average, and anion vacancies' 0.5 eV."}}, "run_times": {"this_property": ["Our DFT code, r²SCAN single point (16 atoms, 24 k-points): 9 s on 4 vCPUs (Intel Xeon).", "Our DFT code, r²SCAN single point (16 atoms, 96 k-points): 14 s on 16 vCPUs (Intel Xeon).", "Our DFT code, r²SCAN single point with band energies (16 atoms, 24 k-points, bands at 42 k-points): 14 s on 16 vCPUs (Intel Xeon).", "Our DFT code, r²SCAN single point with band energies, 2 runs (16 atoms): 16 s (24 k-points, bands at 5 k-points) and 18 s (48 k-points, bands at 4 k-points) on 4 vCPUs (Intel Xeon).", "Our DFT code, HSE06 single point with band energies (16 atoms, 30 k-points, bands at 1 k-point): 2.7 min on 16 vCPUs (Intel Xeon).", "Our DFT code, r²SCAN DFPT Γ-point phonons, permittivity and Born charges with their ground state (16 atoms, 36 k-points, further k-points of its own for the field's response): 1.7 min on 16 vCPUs (Intel Xeon).", "pydefect, finite-size charge corrections, 24 runs: 2 to 4 s each on 4 vCPUs (AMD EPYC), summing to 59 s.", "Its runs, timed or not, include those on the perfect crystal, and the semilocal search for the defect's structures."]}}